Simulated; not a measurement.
{"formula": "BaAg2ZnGa", "space_group": "Imm2", "property": "optical response and colour of a metal", "method": {"name": "r²SCAN", "program": "dft", "known_error": "In our tests on 21 metals, its reflectance near 633 nm missed the measured one by 4 percentage points in the median, but by 19 to 28 in copper, TiN and AuAl₂, and in an earlier test by 38 in VN."}, "notes": ["The spectrum is that of independent particles, without local fields or spin–orbit coupling. The free electrons' damping isn't calculated, but taken as 0.1 eV. The transitions between bands are smeared by 0.1 eV, and their lifetimes, which would smooth peaks and dips, are left out.", "A reflectance is a flat surface's at normal incidence, and the colour is that of its mirror reflection in daylight. They and ε are means over polarisations. The film is free-standing and has that mean ε, and the sunlight is AM1.5G. The sphere is far smaller than the wavelength, and a value for a range is a mean over photon energy.", "r²SCAN puts the filled d bands of Ag too high, so any transitions from them begin too low, in a true metal by some tenths of an eV.", "The lowest plasmon is taken as the first energy at which ε₁ rises through zero with an ε₂ under 2, or under 5 if that zero is sharp. The strongest peak of energy loss can lie far higher. Over 8 eV ε₁ often grazes zero, so the plasmon can be many eV wide, and another zero could have counted. Its energy hasn't been tested against measurement."], "structure": {"cell": {"a": 4.641, "b": 4.648, "c": 10.835}, "sites": [["Ba", "2a", 0, 0, 0], ["Ag", "2a", 0, 0, 0.3821], ["Ag", "2b", 0, 0.5, 0.2436], ["Zn", "2a", 0, 0, 0.6301], ["Ga", "2b", 0, 0.5, 0.7483]], "relaxed_in": "r²SCAN", "starting_structure": "a calculated one from the Alexandria database"}, "values": {"unscreened_plasma_energy_of_free_electrons_eV": 4.57, "least_unscreened_plasma_energy_over_polarisations_eV": 3.56, "polarisation_of_plasmon_and_onset": "along a", "lowest_plasmon_eV": 9.61, "interband_onset_eV": null, "reflectance_percent": {"450 nm": 65, "550 nm": 69, "633 nm": 66, "650 nm": 66}, "permittivity_at_633_nm": {"ε1": -11, "ε2": 17}, "interband_ε2": {"0.5 eV": 66, "0.75 eV": 48, "1 eV": 37, "1.25 eV": 27, "1.5 eV": 32, "2 eV": 16, "3 eV": 4.8, "5 eV": 4.7}, "plasmonic_quality_−ε1/ε2_at_633_nm": 0.64, "colour_CIELAB": {"L*": 86, "a*": -3, "b*": 3, "C*": 4}, "sunlight_absorbed_by_an_opaque_piece_percent": 31, "daylight_through_a_10_nm_film_percent": 28, "width_of_hyperbolic_range_eV": 0.0, "absorption_of_a_small_sphere_in_water_um2_per_um3": {"400 to 700 nm": 25, "700 to 1350 nm": 4.3}, "mean_interband_ε2_from_800_to_2500_nm": 40}, "ground_state": {"method": "r²SCAN", "program": "dft", "energy_above_hull_meV_per_atom": 67, "magnetic_order": "none"}, "notes_on_the_results": {"notes": ["The free electrons' plasma energy is 4.57 eV (5.1 along a, 4.9 along b and 3.6 along c). The plasmon is given for light polarised along a, where the crystal conducts best. With the transitions between bands, the lowest plasmon lies at 9.61 eV, where that polarisation's ε₁ rises through zero and ε₂, with the free electrons' part, is 1.2.", "Up to 8 eV, the mean ε₂ of the transitions between bands has a local peak of 5.4 at 4.2 eV. For light polarised along a, the ε₂ of the transitions between bands is already over 1 at 0.3 eV, the lowest energy that is looked at, so no onset is given. A clear window, in which it stays under 1 just above the plasmon, is looked for only where the plasmon lies under 5 eV.", "At 633 nm, depending on the polarisation, it reflects 68% along a, 64% along b and 66% along c, a contrast of 4 points.", "Between 0.5 and 5 eV, a small sphere of it in water absorbs with its most prominent peak at 3.34 eV, where its cross-section for each volume is 78 μm² per μm³ and ε is −3.4 + 3.4i for the polarisation that absorbs most. The sphere's plasmon needs ε₁ near −3.5 and a small ε₂.", "From 3.36 eV to 3.93 eV, ε₁ is negative for one polarisation and positive for another, and that is the widest of several such stretches. But to count as hyperbolic it has to be larger in size than ε₂ in both, and no such range is 0.05 eV wide. Within that stretch it comes nearest at 3.64 eV, where ε is −1.7 + 4.0i along a, −3.5 + 3.6i along b and 1.5 + 6.1i along c."]}, "run_times": {"this_property": ["r²SCAN single point with independent-particle optics (5 atoms, 480 k-points, 240-point k-mesh for the optics, 77 bands, k·p interpolation between the k-points): 57 s on 4 vCPUs (AMD EPYC)."]}}